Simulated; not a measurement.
{"formula": "La2OCl3", "space_group": "C2/m", "property": "effective masses", "method": {"name": "r²SCAN+rVV10 without spin–orbit coupling or phonons, as the bare bands' conductivity masses, averaged over each edge's carriers at 300 K", "program": "The DFT code and BoltzTraP2 26.3.1"}, "notes": ["A carrier's mass is the harmonic mean over directions.", "The distance to the next band is the least at one k-point, among the states within 0.1 eV of the edge.", "A density-of-states mass gives the effective density of states at 300 K, and can lie under the conductivity mass where a band isn't parabolic.", "Coordinates of k are in the reciprocal axes of the conventional cell.", "The remaining notes are on the crystal's structure and ground state.", "The gap of a halide in r²SCAN+rVV10 is typically 25 to 35% too narrow, by our tests."], "caution": "Some of these results are doubtful; see the notes after them.", "values": {"electron_mass_mₑ": 5.6, "electron_masses_by_direction_mₑ": {"at 12° from [101]": 4.9, "at 13° from [10−1]": 6.0, "along b": 6.1}, "electron_density_of_states_mass_mₑ": 8.9, "effective_density_of_conduction_states_at_300_K_per_cm3": 6.7e+20, "conduction_bottom_at": "near k = (0.54, 0.19, −0.09)", "distance_to_the_next_conduction_band_eV": 0.01, "hole_mass_mₑ": 24, "hole_masses_by_direction_mₑ": {"at 14° from c": 15, "at 14° from the normal to the bc plane": 32, "along b": 38}, "hole_density_of_states_mass_mₑ": 12, "effective_density_of_valence_states_at_300_K_per_cm3": 1.1e+21, "valence_top_at": "zone-boundary point k = (1, 0, −0.5)", "distance_to_the_next_valence_band_eV": "over 3"}, "structure": {"cell": {"a": 15.675, "b": 4.142, "c": 10.429, "beta": 116.38}, "sites": [["La", "4i", 0.0904, 0, 0.4471], ["La", "4i", 0.3674, 0, 0.2065], ["O", "4i", 0.0816, 0, 0.6723], ["Cl", "4i", 0.1613, 0, 0.0159], ["Cl", "4i", 0.2676, 0, 0.3841], ["Cl", "4i", 0.4445, 0, 0.7715]], "relaxed_in": "r²SCAN+rVV10", "starting_structure": "a calculated one from the Open Quantum Materials Database"}, "ground_state": {"method": "r²SCAN+rVV10", "program": "dft", "energy_above_hull_meV_per_atom": 26, "magnetic_order": "none"}, "notes_on_the_results": {"notes": ["Holes, whose edge lies at the zone-boundary point k = (1, 0, −0.5): 14.7 mₑ at 14° from c, 32.1 at 14° from the normal to the bc plane and 38.4 along b, with a harmonic mean of 24.0. Their density-of-states mass, with all bands and valleys, is 12.4 mₑ. At the edge's own wavevector, the next band lies 4.26 eV lower. Among the states within 0.1 eV of the edge, that vertical distance falls to about 3.97 eV.", "HSE06 puts the conduction bottom at zone-boundary point k = (0, 0, 0.5), so the electrons' masses may differ from these."], "on_the_method": {"known_error": "We have no test on bands as narrow as its electrons' and holes', whose masses depend strongly on the functional, and whose real carriers often hop as small polarons."}}, "run_times": {"this_property": ["r²SCAN+rVV10 single point with band energies, 5 runs (12 atoms, 36 k-points): from 9 s (bands at 106 k-points) to 26 s (bands at 320 k-points) on 16 vCPUs (Intel Xeon), summing to 92 s.", "r²SCAN+rVV10 single point with band energies (12 atoms, 36 k-points, bands at 1 k-point): 14 s on 4 vCPUs (Intel Xeon).", "BoltzTraP2, band interpolation and Boltzmann transport (12 atoms, 9 bands, 404 irreducible k-points): 9 s on 4 vCPUs (AMD EPYC).", "Together these used 26 vCPU-minutes."]}}